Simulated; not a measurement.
{"film": "amorphous Si₄O₅N₂", "gas": "Xe", "method": "Plane-wave PAW DFT in VASP 6.6.1, at Γ, in fixed periodic cells with one neutral molecule or atom of the gas. The learned potential PET-MAD-S 1.6, with D3, proposed the sites and paths, and chose the optimiser's steps. Any structure here was then relaxed on r²SCAN+rVV10's own forces, with a cutoff of 400 eV and VASP's standard PAW datasets for most non-metals. Those settings also gave the vibrations, and leave multiple bonds such as N₂'s about 1% too long. Energies are single points at those structures, with more accurate datasets and a cutoff of 600 eV, in r²SCAN+rVV10, rev-vdW-DF2, PBE0-D3(BJ) and r²SCAN. The last lacks long-range dispersion, and any of them may prefer another site or path than the first's. Spin is assumed to be absent. Energies have no zero-point or thermal term, unless they say so.", "cells": "The film is modelled by 6 periodic cells, with no surface, which were chosen from 32 for a low energy, a wide gap and few dangling bonds. First learned NEP potentials quenched them from the melt at a median of about 4 K/ps and a chosen density, with springs against gas molecules, and the learned PET-MAD-S 1.6 annealed those. r²SCAN, in an earlier build of our DFT code, then aged each by keeping whichever of over 100 local disturbances lowered it, and r²SCAN+rVV10 relaxed it to zero stress. This case tried 5 of them, with their atoms relaxed again in VASP.", "check_against_measurements": "This case has no verdict of its own. r²SCAN+rVV10's medians, with zero-point energy, were compared with measurements by marks that were set beforehand. For He, Ne, H₂, O₂, Ar and N₂ in plain, melt-quenched amorphous SiO₂ they're 0.07 eV from silica glass's heats of solution on average, and five bind too strongly. That passes the mark of 0.1 eV, but is 64% of their mean size, so it shows little more than that they're small. SiO₂ of ordinary density that was built by bond switching does the same.", "known_errors": "These are in r²SCAN+rVV10, with percentages of the values' mean size. A case's cells scatter by 0.12 eV (33%) on average, as a standard deviation, so a median of five is itself rough. In cells of 22 films, nearly all of light elements, eight k-points, relaxing at the final settings, or single points in a second code (our DFT code) each moved the value by at most 0.006 eV (under 2%) on average, as did eight copies of the cell with one molecule, in the learned potential. A harder search from another seed found a site more than 0.05 eV lower in 1 of 30 cells, by 0.38 eV (57% of that one).", "film_alone": {"atoms_in_a_cell": {"N": 20, "O": 50, "Si": 40}, "density_g_per_cm3": 2.5, "median_gap_at_Γ_eV": {"r²SCAN+rVV10": 4.25, "rev-vdW-DF2": 3.69, "PBE0-D3(BJ)": 6.07, "r²SCAN": 4.33}}, "definitions": "A cell's energy of solution is that of moving one molecule or atom from the vacuum to the lowest site found in that cell, and is negative where it binds. The gas has to stay whole, with no new covalent bond, though it may bind to a metal's ion, and H₂O, NH₃, HF and H₂ to any cation. The potential relaxed it from dozens of starts in each cell, and r²SCAN+rVV10 from the lowest few of those. A real film also has rare sites that cells so small lack, which could hold the first of a gas more tightly. The gas's vibrations are harmonic, with the film held. One whose force constant is negative or under 0.05 eV/Å² is listed as soft, and is raised to that wherever it's used. The film's strain energy is that of its atoms as they stand, with the gas taken away, minus the relaxed film's. Two of the film's atoms count as bonded up to 0.33 Å beyond their covalent radii's sum, but not a metal to a metal, Si or Ge, nor two cations that only share an edge. A bond is listed as broken or made only if their distance also changes by more than 0.5 Å.", "cells_with_a_value": 5, "median_energy_of_solution_eV": {"r²SCAN+rVV10": 0.25, "rev-vdW-DF2": 0.38, "PBE0-D3(BJ)": 0.24, "r²SCAN": 0.7}, "methods_with_dispersion_agree": {"on_the_sign": true, "spread_eV": 0.14, "as_a_percent_of_r²SCAN+rVV10's": 56}, "r²SCAN+rVV10's_median_with_the_gas's_zero-point_energy_eV": 0.27, "by_cell": {"cell 1": {"energy_above_the_free_gas_eV": {"r²SCAN+rVV10": -0.19, "rev-vdW-DF2": -0.11, "PBE0-D3(BJ)": -0.25, "r²SCAN": 0.2}, "r²SCAN+rVV10": {"zero-point_energy_above_the_free_gas's_eV": 0.01, "gas's_wavenumbers_per_cm": [50, 60, 70], "nearest_contacts_Å": "Xe···O 3.25, Xe···O 3.25, Xe···O 3.32, Xe···O 3.37, Xe···O 3.43, Xe···O 3.48", "gas's_Bader_charge": 0.05, "from_its_centre_to_the_untouched_film's_nearest_atom_Å": 3.17, "film's_largest_move_Å": "O 0.09", "film's_strain_energy_eV": 0.04, "film's_bonds_changed": "none", "film's_atoms_within_4_Å_of_that_centre": "O -0.95 2.41 -1.96; O 0.93 1.06 2.93; O -1.64 -2.05 -2.03; O 2.43 -2.34 0.11; O -1.73 -2.60 1.43; O 1.83 2.76 1.06; O 3.37 0.01 -0.88; O -2.48 -0.44 2.57; Si -2.96 -1.57 1.51; N -3.53 -1.22 -0.09; Si 3.60 -1.21 0.19; Si -3.10 -1.39 -1.75; N -3.02 0.21 -2.51; O 0.06 -1.30 3.74; N 1.81 3.06 -1.78; Si -2.14 1.76 -2.86; Si 1.74 2.43 2.64"}}, "cell 2": {"energy_above_the_free_gas_eV": {"r²SCAN+rVV10": 0.25, "rev-vdW-DF2": 0.38, "PBE0-D3(BJ)": 0.24, "r²SCAN": 0.7}, "r²SCAN+rVV10": {"zero-point_energy_above_the_free_gas's_eV": 0.01, "gas's_wavenumbers_per_cm": [40, 60, 100], "nearest_contacts_Å": "Xe···O 3.06, Xe···O 3.09, Xe···O 3.25, Xe···O 3.35, Xe···O 3.39, Xe···N 3.51", "gas's_Bader_charge": 0.04, "from_its_centre_to_the_untouched_film's_nearest_atom_Å": 2.12, "film's_largest_move_Å": "O 1.71", "film's_strain_energy_eV": 0.28, "part_of_that_which_stays_once_the_film_is_relaxed_without_the_gas_eV": 0.13, "film's_bonds_changed": {"broken": {"Si–N": 2, "Si–O": 1}, "made": {"Si–N": 1, "Si–O": 2}}, "film's_atoms_within_4_Å_of_that_centre": "O -1.47 -1.09 2.45; O 0.37 0.39 -3.05; O 0.33 -2.70 1.79; O 2.63 -1.49 1.44; O -1.57 2.00 -2.25; N -0.26 3.50 -0.20; N 3.25 1.31 0.38; O -2.40 2.38 1.03; O -1.94 -0.56 -2.93; Si -1.15 0.81 -3.28; Si -0.33 -2.04 3.12; O 2.81 0.38 -2.48; Si -0.77 3.31 -1.72; Si 1.92 -2.96 1.51; Si 3.72 -0.38 0.96"}}, "cell 3": {"energy_above_the_free_gas_eV": {"r²SCAN+rVV10": -0.2, "rev-vdW-DF2": -0.14, "PBE0-D3(BJ)": -0.24, "r²SCAN": 0.22}, "r²SCAN+rVV10": {"zero-point_energy_above_the_free_gas's_eV": 0.01, "gas's_wavenumbers_per_cm": [40, 50, 90], "nearest_contacts_Å": "Xe···O 3.22, Xe···O 3.27, Xe···O 3.35, Xe···O 3.39, Xe···N 3.42, Xe···O 3.46", "gas's_Bader_charge": 0.04, "from_its_centre_to_the_untouched_film's_nearest_atom_Å": 3.16, "film's_largest_move_Å": "O 0.09", "film's_strain_energy_eV": 0.04, "film's_bonds_changed": "none", "film's_atoms_within_4_Å_of_that_centre": "O 2.21 -0.07 -2.34; O 0.37 0.14 3.24; O -2.85 1.76 -0.14; O 0.73 2.76 1.84; N 0.84 -2.32 -2.37; O -1.94 1.49 2.44; O -1.22 -3.41 -0.64; Si -0.67 -3.02 -2.09; Si 1.31 -1.03 -3.35; N -2.74 -2.23 1.23; Si -1.19 0.54 3.51; O -1.77 -1.97 -2.66; O 3.79 -0.11 -0.17; Si -2.56 2.48 1.31; O -3.68 -0.64 -0.85; Si -1.60 -3.48 0.90; O -0.28 -3.52 1.87"}}, "cell 4": {"energy_above_the_free_gas_eV": {"r²SCAN+rVV10": 0.57, "rev-vdW-DF2": 0.71, "PBE0-D3(BJ)": 0.48, "r²SCAN": 1.02}, "r²SCAN+rVV10": {"zero-point_energy_above_the_free_gas's_eV": 0.02, "gas's_wavenumbers_per_cm": [60, 80, 120], "nearest_contacts_Å": "Xe···O 2.91, Xe···O 3.12, Xe···O 3.13, Xe···O 3.14, Xe···O 3.21, Xe···O 3.23", "gas's_Bader_charge": 0.06, "from_its_centre_to_the_untouched_film's_nearest_atom_Å": 2.58, "film's_largest_move_Å": "O 0.34", "film's_strain_energy_eV": 0.26, "film's_bonds_changed": "none", "film's_atoms_within_4_Å_of_that_centre": "O 1.86 1.54 1.62; O -1.99 -1.02 -2.18; O 0.97 -1.30 -2.68; O -3.12 -0.32 0.10; O -2.30 1.65 1.52; O -0.72 -2.97 -1.05; O 0.86 -2.95 1.11; Si 1.67 0.46 2.84; O 1.22 1.54 -2.75; Si -3.13 -0.11 -1.50; O 2.91 1.79 -0.95; Si 0.90 0.14 -3.51; O -0.70 3.45 0.86; Si 2.67 2.43 0.50; Si -0.45 -3.59 0.39; N 2.25 -1.19 2.68; N 0.24 0.30 3.80; Si -2.01 -2.62 -1.95; Si -3.55 0.69 1.30; O -3.08 1.47 -1.84; Si 1.33 -2.63 2.63; O -0.65 0.36 -3.89; Si -1.65 2.99 2.07"}}, "cell 5": {"energy_above_the_free_gas_eV": {"r²SCAN+rVV10": 0.38, "rev-vdW-DF2": 0.48, "PBE0-D3(BJ)": 0.3, "r²SCAN": 0.82}, "r²SCAN+rVV10": {"zero-point_energy_above_the_free_gas's_eV": 0.01, "gas's_wavenumbers_per_cm": [50, 80, 110], "nearest_contacts_Å": "Xe···O 3.00, Xe···O 3.06, Xe···O 3.20, Xe···O 3.27, Xe···N 3.29, Xe···Si 3.34", "gas's_Bader_charge": 0.05, "from_its_centre_to_the_untouched_film's_nearest_atom_Å": 2.83, "film's_largest_move_Å": "O 0.20", "film's_strain_energy_eV": 0.19, "film's_bonds_changed": "none", "film's_atoms_within_4_Å_of_that_centre": "O 1.07 -2.78 -0.39; O -1.67 2.14 -1.41; O -3.17 0.17 -0.44; O 2.62 1.95 0.23; N 1.53 -1.22 2.65; Si -2.66 0.90 -1.80; O 1.60 1.44 2.64; O -2.05 -0.30 -2.73; O -0.80 0.25 3.32; O 2.32 0.51 -2.47; Si 0.85 0.21 3.37; O 0.47 3.47 -0.29; Si 0.07 -3.73 0.46; Si 2.66 -2.69 -0.63; O -0.20 -3.27 2.02; O 3.30 -1.91 0.58; Si 2.97 1.68 1.82; Si 2.12 3.20 -0.62; O -1.34 -3.66 -0.29; Si -1.06 3.60 -1.12; Si 3.16 -1.25 2.03"}}}, "run_times": ["r²SCAN+rVV10 relaxation and vibrations of the free gas, in VASP (1 atoms): 48 s on 16 vCPUs (AMD EPYC).", "single points in r²SCAN+rVV10, then rev-vdW-DF2, then r²SCAN, then PBE0-D3(BJ), in VASP, 16 runs (1 to 111 atoms): 169 to 2,091 s each on 16 vCPUs (AMD EPYC, Intel Xeon).", "r²SCAN+rVV10 relaxation of the film alone, in VASP, 11 runs (110 atoms): 214 to 500 s each on 16 vCPUs (AMD EPYC, Intel Xeon).", "the search for sites and paths with the learned potential PET-MAD-S 1.6, 5 runs (111 atoms): 955 to 2,124 s each on 16 vCPUs (Intel Xeon).", "r²SCAN+rVV10 relaxation of the gas at a site, in VASP, 13 runs (111 atoms): 113 to 251 s each on 16 vCPUs (AMD EPYC, Intel Xeon).", "r²SCAN+rVV10 search for the saddle at a top, in VASP, 11 runs (111 atoms): 342 to 716 s each on 16 vCPUs (AMD EPYC, Intel Xeon).", "r²SCAN+rVV10 relaxations from both sides of the highest top, in VASP, 5 runs (111 atoms): 1,153 to 2,143 s each on 16 vCPUs (AMD EPYC, Intel Xeon).", "single points in r²SCAN+rVV10, in VASP, 10 runs (110 atoms): 216 to 311 s each on 16 vCPUs (AMD EPYC, Intel Xeon).", "r²SCAN+rVV10 vibrations of the gas in the held film, in VASP, 10 runs (111 atoms): 374 to 653 s each on 16 vCPUs (AMD EPYC, Intel Xeon)."]}